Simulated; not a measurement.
{"formula": "Y2ScGa9", "space_group": "P4/mmm", "property": "electric field gradients and quadrupole couplings", "method": {"name": "r²SCAN", "program": "dft", "known_error": "In our tests on 74 crystals, 83 quadrupole couplings of various elements lay typically 10% from the measured ones, and within 25% four times in five, though small ones can be far off."}, "notes": ["The gradients are for atoms at rest. Vzz is the tensor's principal value of largest size. A coupling is the size of eQVzz/h, for the isotope's tabulated quadrupole moment Q (Stone, IAEA, INDC(NDS)-0833, 2021). A site's number counts its element's sites in the structure's order."], "caution": "Some of these results are doubtful; see the notes after them.", "values": {"sites": {"Y": {"Vzz_1e21_V_per_m2": 1.0, "asymmetry": 0.0}, "Sc": {"Vzz_1e21_V_per_m2": -0.87, "asymmetry": 0.0, "isotope": "45Sc", "quadrupole_coupling_size_MHz": 4.63, "highest_NQR_line_MHz": 0.992}, "Ga1": {"Vzz_1e21_V_per_m2": 5.92, "asymmetry": 0.0, "Vzz_axis": "along c", "isotope": "69Ga", "quadrupole_coupling_size_MHz": 24.5, "highest_NQR_line_MHz": 12.2}, "Ga2": {"Vzz_1e21_V_per_m2": 6.54, "asymmetry": 0.13, "Vzz_axis": "at right angles to c", "isotope": "69Ga", "quadrupole_coupling_size_MHz": 27.0, "highest_NQR_line_MHz": 13.6}, "Ga3": {"Vzz_1e21_V_per_m2": 7.56, "asymmetry": 0.0, "Vzz_axis": "along c", "isotope": "69Ga", "quadrupole_coupling_size_MHz": 31.3, "highest_NQR_line_MHz": 15.6}, "Ga4": {"Vzz_1e21_V_per_m2": 7.19, "asymmetry": 0.06, "Vzz_axis": "at right angles to c", "isotope": "69Ga", "quadrupole_coupling_size_MHz": 29.7, "highest_NQR_line_MHz": 14.9}}}, "structure": {"cell": {"a": 4.193, "c": 12.579}, "sites": [["Y", "2g", 0, 0, 0.3284], ["Sc", "1a", 0, 0, 0], ["Ga", "1c", 0.5, 0.5, 0], ["Ga", "2e", 0, 0.5, 0.5], ["Ga", "2h", 0.5, 0.5, 0.3338], ["Ga", "4i", 0, 0.5, 0.1579]], "relaxed_in": "r²SCAN", "starting_structure": "a calculated one from the Alexandria database"}, "ground_state": {"method": "r²SCAN", "program": "dft", "energy_above_hull_meV_per_atom": 39, "magnetic_order": "none"}, "notes_on_the_results": {"notes": ["By Löwdin's projections, Ga2's p orbital along the axis of Vzz holds 0.57 electrons, and the two across it 0.72 each on average; Ga3's p orbital along the axis of Vzz holds 0.55 electrons, and the two across it 0.72 each on average; Ga4's p orbital along the axis of Vzz holds 0.57 electrons, and the two across it 0.74 each on average. These counts move charge from anions to cations, so they compare only between sites with like neighbours, and to about 0.03 electron. In our tests an imbalance of under 0.2 electron followed the gradient poorly.", "At Y and Sc, a coarser mesh of k-points may change the gradient by up to a quarter, or by 0.04 × 10²¹ V/m² where it is small."]}, "run_times": {"this_property": ["r²SCAN single point with electric field gradients (12 atoms, 864 k-points): 11 s on 16 vCPUs (AMD EPYC).", "r²SCAN single point with electric field gradients (12 atoms, 392 k-points): 24 s on 4 vCPUs (AMD EPYC).", "r²SCAN single point (12 atoms, 392 k-points): 32 s on 4 vCPUs (AMD EPYC).", "Together these used 6.7 vCPU-minutes."]}}